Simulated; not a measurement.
{"formula": "MgNiIr2", "space_group": "Cm", "property": "electric field gradients and quadrupole couplings", "method": {"name": "r²SCAN", "program": "our DFT code", "known_error": "These runs use's own PAW data, which differ from the ground state's."}, "notes": ["The gradients are for atoms at rest. Vzz is the tensor's principal value of largest size. A coupling is the size of eQVzz/h, for the isotope's tabulated quadrupole moment Q (Stone, IAEA, INDC(NDS)-0833, 2021). A site's number counts its element's sites in the structure's order.", "Spin–orbit coupling is left out, which can move the gradients at and beside Ir. In our tests it moved some heavy elements' by next to nothing, and Bi's in Bi₂Se₃ by over half."], "caution": "Some of these results are doubtful; see the notes after them.", "structure": {"cell": {"a": 8.986, "b": 2.753, "c": 4.531, "beta": 100.87}, "sites": [["Mg", "2a", 0, 0, 0], ["Ni", "2a", 0.2451, 0, 0.7859], ["Ir", "2a", 0.503, 0, 0.5027], ["Ir", "2a", 0.7586, 0, 0.3121]], "relaxed_in": "r²SCAN", "starting_structure": "a calculated one from the Alexandria database"}, "values": {"sites": {"Mg": {"Vzz_1e21_V_per_m2": -1.34, "asymmetry": 0.45, "isotope": "25Mg", "quadrupole_coupling_size_MHz": 6.43, "highest_NQR_line_MHz": 1.86}, "Ni": {"Vzz_1e21_V_per_m2": 1.73, "asymmetry": 0.35, "isotope": "61Ni", "quadrupole_coupling_size_MHz": 6.76, "highest_NQR_line_MHz": 3.45}, "Ir1": {"Vzz_1e21_V_per_m2": -12.7, "asymmetry": 0.79, "Vzz_axis": "along b (towards a neighbouring Ir)", "isotope": "191Ir", "quadrupole_coupling_size_MHz": 251, "highest_NQR_line_MHz": 138}, "Ir2": {"Vzz_1e21_V_per_m2": -5.65, "asymmetry": 0.09, "Vzz_axis": "at 71° to its shortest bond (to Ni)", "isotope": "191Ir", "quadrupole_coupling_size_MHz": 112, "highest_NQR_line_MHz": 55.9}}}, "ground_state": {"method": "r²SCAN", "program": "our DFT code", "energy_above_hull_meV_per_atom": 110, "magnetic_order": "none"}, "notes_on_the_results": {"notes": ["By Löwdin's projections in our DFT code, Ir1's d orbitals hold 8.20 electrons, and dxy + dx²−y² − (dxz + dyz)/2 − dz² is +0.03, with z along the axis of Vzz; Ir2's d orbitals hold 8.04 electrons, and dxy + dx²−y² − (dxz + dyz)/2 − dz² is −0.06, with z along the axis of Vzz. These counts move charge from anions to cations, so they compare only between sites with like neighbours, and to about 0.03 electron. A positive imbalance makes Vzz more positive, but uneven p orbitals, which aren't counted, often outweigh it.", "The gradient at Ir1 and Ir2 is less sure than the known error says.", "The gradient at Ni is less sure than the known error says. In our repeats of gradients over 0.3 × 10²¹ V/m² that passed our other checks, our DFT code's and VASP's sizes differed by over a quarter at 17 of 48 sites of Ni, against 4% of the sites of most other elements.", "At Mg and Ni, a coarser mesh of k-points may change the gradient by up to a quarter, or by 0.04 × 10²¹ V/m² where it is small."]}, "run_times": {"this_property": ["Our DFT code, r²SCAN single point with electric field gradients (4 atoms, 19,000 k-points): 2.2 min on 16 vCPUs (Intel Xeon).", "Our DFT code, r²SCAN single point with electric field gradients on a coarser k-mesh as a check (4 atoms, 7,290 k-points): 92 s on 4 vCPUs (Intel Xeon).", "Our DFT code, r²SCAN single point (4 atoms, 4,320 k-points): 15 s on 16 vCPUs (AMD EPYC).", "Together these used 45 vCPU-minutes."]}}